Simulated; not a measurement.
{"formula": "Zr4PtAl", "space_group": "I422", "property": "optical response and colour of a metal", "method": {"name": "r²SCAN", "program": "dft", "known_error": "In our tests on 21 metals, its reflectance near 633 nm missed the measured one by 4 percentage points in the median, but by 19 to 28 in copper, TiN and AuAl₂, and in an earlier test by 38 in VN."}, "notes": ["The spectrum is that of independent particles, without local fields or spin–orbit coupling. The free electrons' damping isn't calculated, but taken as 0.1 eV. The transitions between bands are smeared by 0.1 eV, and their lifetimes, which would smooth peaks and dips, are left out.", "A reflectance is a flat surface's at normal incidence, and the colour is that of its mirror reflection in daylight. They and ε are means over polarisations. The film is free-standing and has that mean ε, and the sunlight is AM1.5G. The sphere is far smaller than the wavelength, and a value for a range is a mean over photon energy.", "The lowest plasmon is taken as the first energy at which ε₁ rises through zero with an ε₂ under 2, or under 5 if that zero is sharp. The strongest peak of energy loss can lie far higher. Over 8 eV ε₁ often grazes zero, so the plasmon can be many eV wide, and another zero could have counted. Its energy hasn't been tested against measurement."], "values": {"unscreened_plasma_energy_of_free_electrons_eV": 2.6, "least_unscreened_plasma_energy_over_polarisations_eV": 1.9, "polarisation_of_plasmon_and_onset": "along c", "lowest_plasmon_eV": 16.22, "interband_onset_eV": null, "reflectance_percent": {"450 nm": 55, "550 nm": 56, "633 nm": 61, "650 nm": 62}, "permittivity_at_633_nm": {"ε1": -8.0, "ε2": 17}, "interband_ε2": {"0.5 eV": 128, "0.75 eV": 85, "1 eV": 50, "1.25 eV": 40, "1.5 eV": 33, "2 eV": 16, "3 eV": 12, "5 eV": 10}, "plasmonic_quality_−ε1/ε2_at_633_nm": 0.47, "colour_CIELAB": {"L*": 80, "a*": 3, "b*": 2, "C*": 4}, "sunlight_absorbed_by_an_opaque_piece_percent": 35, "daylight_through_a_10_nm_film_percent": 27, "width_of_hyperbolic_range_eV": 0.0, "absorption_of_a_small_sphere_in_water_um2_per_um3": {"400 to 700 nm": 17, "700 to 1350 nm": 4.1}, "mean_interband_ε2_from_800_to_2500_nm": 63}, "structure": {"cell": {"a": 6.795, "c": 5.322}, "sites": [["Zr", "8j", 0.1558, 0.6558, 0.25], ["Pt", "2a", 0, 0, 0], ["Al", "2b", 0, 0, 0.5]], "relaxed_in": "r²SCAN", "starting_structure": "a calculated one, made by putting other elements into a structure from the Materials Project or the Crystallography Open Database and relaxing it with the learned potential PET-OMat"}, "ground_state": {"method": "r²SCAN", "program": "dft", "energy_above_hull_meV_per_atom": 28, "magnetic_order": "none"}, "notes_on_the_results": {"notes": ["The free electrons' plasma energy is 2.60 eV (1.9 across c and 3.6 along c). The plasmon is given for light polarised along c, where the crystal conducts best. That polarisation's ε₁ first rises through zero at 4.28 eV, but with an ε₂ of 7.4 that is too damped to count as a plasmon. The lowest zero that is sharp, or has little loss, is the plasmon at 16.22 eV.", "For light polarised along c, the ε₂ of the transitions between bands is already over 1 at 0.3 eV, the lowest energy that is looked at, so no onset is given. A clear window, in which it stays under 1 just above the plasmon, is looked for only where the plasmon lies under 5 eV.", "At 633 nm, by axis, ε is −3.2 + 17i across c and −18 + 17i along c. Depending on the polarisation, it reflects 55% across c and 75% along c, a contrast of 20 points.", "The absorption of a small sphere of it in water has no strong, clear peak between 0.5 and 5 eV, but rises to 51 μm² per μm³ by 5 eV. The sphere's plasmon needs ε₁ near −3.5 and a small ε₂.", "From 3.61 eV to 4.27 eV, ε₁ is negative for one polarisation and positive for another, and that is the widest of several such stretches. But to count as hyperbolic it has to be larger in size than ε₂ in both, and no such range is 0.05 eV wide. Within that stretch it comes nearest at 3.92 eV, where ε is 1.5 + 9.2i across c and −2.4 + 7.8i along c."]}, "run_times": {"this_property": ["r²SCAN single point with independent-particle optics (6 atoms, 8×8×8 k-mesh, 97 bands, k·p interpolation between the k-points): 49 s on 4 vCPUs (AMD EPYC)."]}}